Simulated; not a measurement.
{"material": "P4₂/mnm MoO₂(001) on P4₂/mnm IrO₂(110)", "family": "joints between two conductors", "design": {"substrate": "IrO2", "film": "MoO2 P4_2/mnm", "fit": 1}, "method": "One abrupt interface between two stoichiometric slabs in vacuum, at 0 K, with the film strained to the substrate. Indices are on the axes of each space group's standard setting. Each crystal was relaxed beforehand in r²SCAN+rVV10 in VASP. The learned potential PET-MAD ranked its faces and endings, and with D3 chose the arrangement, and but for magnetic metals and some other magnets set the film's thinning and inner displacements and each slab's far face, which DFT holds as they are. r²SCAN+rVV10 in our DFT code (PAW, 480 eV, dipole correction) relaxed up to 6 Å on each side of the interface, and the same atoms of each slab alone, for up to three pairs of endings. The values are those of the pair with the highest work of separation less the cost of its two cuts, which is the potential's less what the bare slabs gain in DFT.", "check_against_measurements": {"summary": "The works were compared with published values for 30 pairs. The 6 pairs of solid elements, whose values rest on estimated surface energies, were 0.27 J/m² off (root mean square), but the 24 of a metal on a carbide, nitride or boride, mostly measured as liquid drops and then raised by 28% (the median by which the solid metals' calculated surface energies exceed their liquids' measured surface tensions), were 1.3 J/m² too high on average, and their differences hardly beat predicting none (1.15 against 1.26 J/m²). The work functions of 41 faces, nearly all of elements, were 0.31 eV off, and 0.11 eV too low on average. Works between other compounds, and the distance, are unchecked. About a fifth of the library was added after this comparison: most of its magnets, ordered alloys and semimetals, every crystal of over 24 atoms, and those with Pr, Nd or a noble gas.", "properties": {"work of separation": {"bar": "missed, with an error in a change of 1.18 J/m², against a bar of 0.45 and 1.44 for predicting no change", "least_change_taken_as_resolved": "1.45 J/m²"}, "contact potential": {"bar": "missed, with an error in a change of 0.41 eV, against a bar of 0.30 and 0.82 for predicting no change", "least_change_taken_as_resolved": "0.45 eV"}}}, "warnings": ["MoO₂ is taken to have no magnetic order, and so has no spin here, whether or not r²SCAN would give it a moment.", "Nothing tests how far the two crystals would react in time, or whether this interface could be grown. Other faces, endings or oxygen contents can give very different values."], "caution": "Some of these results are doubtful; see the notes after them.", "substrate": {"formula": "IrO2", "space_group": "P4_2/mnm", "lattice_lengths_A": [4.47, 4.47, 3.159], "face": "(110)", "cells_in_the_ending": 1, "outer_planes_before_relaxing": "O, Ir₂O₂ at 1.2 Å, O at 2.4 Å", "on_the_relaxed_bare_face": "each element's outermost atom lies at a depth of 0.0 Å for O and 1.2 Å for Ir", "bare_work_function_eV": 6.05}, "film": {"formula": "MoO2", "space_group": "P4_2/mnm", "lattice_lengths_A": [4.912, 4.912, 2.706], "face": "(001)", "cells_in_the_ending": 1, "outer_planes_before_relaxing": "MoO₂, MoO₂ at 1.4 Å, MoO₂ at 2.7 Å", "on_the_relaxed_bare_face": "each element's outermost atom lies at a depth of 0.0 Å for O and 1.2 Å for Mo", "note": "The lattice lengths are the unstrained crystal's, and the bare levels the strained film's.", "bare_work_function_eV": 5.01}, "fit": "4 cells of MoO₂(001) on 5 of IrO₂(110), with [110] along [1-11], in 99.8 Å² and 228 atoms; the film is strained by +1.8% and +1.7% in the plane and −0.9% along its normal", "values": {"work_of_separation_J_per_m2": 1.78, "shortest_distance_across_A": 1.97, "contact_potential_eV": -1.04}, "standard_errors": {}, "definitions": {"work_of_separation_J_per_m2": "The energy to part the interface into two relaxed slabs, with the film still strained.", "shortest_distance_across_A": "The shortest distance between an atom of the substrate and one of the film.", "contact_potential_eV": "The film's work function less the substrate's, on the bare faces that join."}, "search": ["the learned potential PET-MAD, with D3's dispersion, relaxed 32 placings, and has a work of separation of 1.77 J/m² for this one", "IrO₂ ends, before relaxing and in one cell of its face, in O, Ir₂O₂ at 1.2 Å, O at 2.4 Å", "MoO₂ ends, before relaxing and in one cell of its face, in MoO₂, MoO₂ at 1.4 Å, MoO₂ at 2.7 Å"], "other_endings": [], "bonding": "shortest distance across 1.97 Å (O–Ir, the film's atom first); contacts within 1.17 times their covalent radii and 0.7 Å of both atoms' shortest: O–Ir 2.0 per nm² at 1.97–2.00 Å, Mo–O 6.0 per nm² at 1.97–2.29 Å, Mo–Ir 3.0 per nm² at 2.51–2.54 Å", "structure": {"cell_A": [[3.159, 6.322, 0.0], [-12.635, 6.322, 0.0], [0.0, 0.0, 38.4]], "symbols": "O Ir Ir O O O O Ir Ir O O O O Ir Ir O O O O Ir Ir O O O O Ir Ir O O O O Ir Ir O O O O Ir Ir O O O O Ir Ir O O O O Ir Ir O O O O Ir Ir O O O O Ir Ir O O O O Ir Ir O O O O Ir Ir O O O O Ir Ir O O O O Ir Ir O O O O Ir Ir O O O O Ir Ir O O O O Ir Ir O O O O Ir Ir O O O O Ir Ir O O O Mo O O Mo O O Mo O O Mo O O Mo O O Mo O O Mo O O Mo O O Mo O O Mo O O Mo O O Mo O O Mo O O Mo O O Mo O O Mo O O Mo O O Mo O O Mo O O Mo O O Mo O O Mo O O Mo O O Mo O O Mo O O Mo O O Mo O O Mo O O Mo O O Mo O O Mo O O Mo O O Mo O O Mo O O Mo O O Mo O O", "substrate_atoms": 120, "positions_from_the_learned_potential_A": [[-9.48, 6.34, 7.09], [-9.48, 9.5, 8.32], [-7.9, 6.34, 8.23], [-7.9, 8.3, 8.2], [-7.9, 10.7, 8.19], [-9.48, 6.33, 9.49], [-9.48, 9.46, 10.24], [-9.48, 6.32, 11.43], [-7.9, 9.48, 11.43], [-7.9, 11.43, 11.42], [-7.9, 7.53, 11.43], [-9.48, 9.48, 12.65], [-9.48, 6.32, 13.4], [-9.47, 9.48, 14.62], [-7.9, 6.33, 14.61], [-7.9, 8.27, 14.62], [-7.9, 10.7, 14.61], [-9.46, 6.36, 15.88], [-9.46, 9.45, 16.58], [-9.43, 6.3, 17.86], [-7.87, 9.48, 17.82], [-7.89, 11.43, 17.89], [-7.84, 7.53, 17.91], [-9.51, 9.26, 19.05], [-6.32, 6.34, 7.09], [-6.32, 9.5, 8.32], [-4.74, 6.34, 8.23], [-4.74, 8.3, 8.2], [-7.9, 4.38, 8.19], [-6.32, 6.33, 9.49], [-6.32, 9.46, 10.24], [-6.32, 6.32, 11.43], [-4.74, 9.48, 11.43], [-7.9, 5.11, 11.42], [-4.74, 7.53, 11.43], [-6.32, 9.48, 12.65], [-6.32, 6.32, 13.4], [-6.32, 9.49, 14.62], [-4.74, 6.32, 14.59], [-4.75, 8.27, 14.61], [-7.9, 4.37, 14.62], [-6.31, 6.33, 15.76], [-6.32, 9.53, 16.59], [-6.29, 6.33, 17.77], [-4.68, 9.52, 17.78], [-7.83, 5.12, 17.83], [-4.73, 7.54, 17.91], [-6.19, 9.6, 19.02], [-3.16, 6.34, 7.09], [-6.32, 3.18, 8.32], [-1.58, 6.34, 8.23], [-1.58, 8.3, 8.2], [-4.74, 4.38, 8.19], [-3.16, 6.33, 9.49], [-3.16, 9.46, 10.24], [-3.16, 6.32, 11.43], [-4.74, 3.16, 11.43], [-4.74, 5.11, 11.42], [-1.58, 7.53, 11.43], [-3.16, 9.48, 12.65], [-3.16, 6.32, 13.4], [-3.16, 9.48, 14.6], [-1.58, 6.32, 14.61], [-1.57, 8.26, 14.62], [-4.73, 4.37, 14.61], [-3.18, 6.32, 15.77], [-3.16, 9.46, 16.54], [-3.14, 6.27, 17.89], [-4.78, 3.06, 17.79], [-4.77, 5.06, 17.95], [-1.6, 7.46, 17.77], [-3.16, 9.41, 18.97], [-0.0, 0.02, 7.09], [-0.0, 3.18, 8.32], [-11.06, 6.34, 8.23], [-11.06, 8.3, 8.2], [1.58, 4.38, 8.19], [-0.0, 0.01, 9.49], [-0.0, 3.14, 10.24], [-9.48, 12.64, 11.43], [-11.06, 9.48, 11.43], [1.58, 5.11, 11.42], [-11.06, 7.53, 11.43], [0.0, 3.16, 12.65], [0.0, 0.0, 13.4], [-0.0, 3.16, 14.62], [-11.04, 6.33, 14.64], [-11.05, 8.27, 14.64], [1.58, 4.37, 14.62], [-9.47, 12.62, 15.83], [-0.01, 3.2, 16.6], [-12.62, 6.33, 17.76], [-11.04, 9.47, 17.81], [1.6, 5.12, 17.83], [-11.04, 7.5, 17.85], [0.08, 3.29, 19.1], [-0.0, 6.34, 7.09], [-3.16, 3.18, 8.32], [1.58, 6.34, 8.23], [-1.58, 1.98, 8.2], [-1.58, 4.38, 8.19], [-0.0, 6.33, 9.49], [-3.16, 3.14, 10.24], [0.0, 6.32, 11.43], [-1.58, 3.16, 11.43], [-1.58, 5.11, 11.42], [-1.58, 1.21, 11.43], [-3.16, 3.16, 12.65], [0.0, 6.32, 13.4], [-3.15, 3.15, 14.62], [1.57, 6.31, 14.63], [-1.58, 1.94, 14.62], [-1.58, 4.37, 14.61], [-0.0, 6.28, 15.84], [-3.15, 3.13, 16.59], [-0.02, 6.3, 17.81], [-1.6, 3.16, 17.84], [-1.6, 5.09, 17.91], [-1.57, 1.2, 17.85], [-3.3, 2.95, 19.05], [-6.4, 10.89, 31.07], [-7.23, 9.24, 31.31], [-8.73, 6.23, 31.3], [-7.99, 7.73, 29.97], [-6.22, 6.86, 29.95], [-9.74, 8.61, 29.94], [-6.4, 10.9, 28.64], [-7.29, 9.13, 28.66], [-8.67, 6.34, 28.66], [-7.98, 7.74, 27.45], [-6.19, 6.85, 27.27], [-9.77, 8.62, 27.27], [-6.4, 10.9, 25.88], [-7.31, 9.13, 25.88], [-8.66, 6.34, 25.88], [-7.99, 7.74, 24.53], [-6.23, 6.84, 24.55], [-9.75, 8.61, 24.57], [-6.4, 10.96, 23.19], [-7.3, 9.17, 23.28], [-8.74, 6.4, 23.18], [-7.9, 7.82, 22.05], [-6.35, 6.89, 21.96], [-10.01, 8.69, 21.79], [-6.59, 10.7, 20.65], [-7.69, 9.19, 20.78], [-9.36, 5.96, 19.82], [-0.09, 7.73, 31.07], [-0.92, 6.08, 31.31], [-2.41, 3.07, 31.3], [-1.67, 4.57, 29.97], [0.1, 3.7, 29.95], [-3.43, 5.45, 29.94], [-0.09, 7.73, 28.64], [-0.97, 5.97, 28.66], [-2.35, 3.18, 28.66], [-1.67, 4.58, 27.45], [0.13, 3.69, 27.27], [-3.46, 5.46, 27.27], [-0.09, 7.74, 25.88], [-0.99, 5.97, 25.88], [-2.34, 3.18, 25.88], [-1.65, 4.57, 24.56], [0.1, 3.71, 24.58], [-3.43, 5.44, 24.57], [-0.09, 7.68, 23.22], [-0.9, 5.93, 23.23], [-2.34, 3.15, 23.3], [-1.71, 4.51, 22.09], [0.36, 3.7, 21.86], [-3.25, 5.42, 22.0], [-3.02, 1.76, 20.66], [-0.13, 6.53, 19.77], [-1.79, 3.12, 20.81], [-4.82, 6.15, 31.07], [-5.65, 4.5, 31.31], [-3.99, 7.81, 31.3], [-3.25, 9.31, 29.97], [-1.48, 8.44, 29.95], [-5.0, 10.19, 29.94], [-4.82, 6.15, 28.64], [-5.71, 4.39, 28.66], [-3.93, 7.92, 28.66], [-3.25, 9.32, 27.45], [-1.45, 8.43, 27.27], [-5.04, 10.2, 27.27], [-4.82, 6.16, 25.88], [-5.73, 4.39, 25.88], [-3.92, 7.92, 25.88], [-3.25, 9.31, 24.41], [-1.49, 8.41, 24.54], [-5.01, 10.23, 24.53], [-4.84, 6.1, 23.34], [-5.71, 4.35, 23.14], [-3.97, 7.89, 23.19], [-3.32, 9.18, 21.89], [-1.46, 8.41, 21.74], [-5.05, 10.23, 21.75], [-4.87, 6.3, 19.8], [-5.31, 4.85, 20.62], [-4.17, 7.74, 20.69], [1.49, 2.99, 31.07], [0.66, 1.34, 31.31], [-10.31, 10.97, 31.3], [3.07, 6.15, 29.97], [-7.8, 11.6, 29.95], [1.31, 7.03, 29.94], [1.49, 2.99, 28.64], [0.6, 1.23, 28.66], [-10.25, 11.08, 28.66], [3.07, 6.16, 27.45], [-7.77, 11.59, 27.27], [1.28, 7.04, 27.27], [1.49, 3.0, 25.88], [0.59, 1.23, 25.88], [-10.24, 11.08, 25.88], [-9.55, 12.48, 24.47], [-7.77, 11.63, 24.57], [1.29, 7.02, 24.57], [1.5, 3.04, 23.36], [0.6, 1.27, 23.25], [-10.22, 11.07, 23.28], [3.1, 6.27, 21.81], [-7.82, 11.61, 21.94], [1.3, 7.05, 21.96], [-11.03, 9.54, 20.33], [-12.08, 7.42, 20.57], [2.31, 4.88, 20.58]], "relaxed_positions_A": [[-9.48, 6.34, 7.09], [-9.48, 9.5, 8.32], [-7.9, 6.34, 8.23], [-7.9, 8.3, 8.2], [-7.9, 10.7, 8.19], [-9.48, 6.33, 9.49], [-9.48, 9.46, 10.24], [-9.48, 6.32, 11.43], [-7.9, 9.48, 11.43], [-7.9, 11.43, 11.42], [-7.9, 7.53, 11.43], [-9.48, 9.48, 12.65], [-9.48, 6.32, 13.4], [-9.48, 9.48, 14.62], [-7.89, 6.32, 14.61], [-7.9, 8.27, 14.61], [-7.9, 10.69, 14.62], [-9.47, 6.36, 15.84], [-9.47, 9.43, 16.58], [-9.48, 6.3, 17.82], [-7.88, 9.46, 17.81], [-7.91, 11.42, 17.82], [-7.89, 7.53, 17.91], [-9.53, 9.27, 19.06], [-6.32, 6.34, 7.09], [-6.32, 9.5, 8.32], [-4.74, 6.34, 8.23], [-4.74, 8.3, 8.2], [-7.9, 4.38, 8.19], [-6.32, 6.33, 9.49], [-6.32, 9.46, 10.24], [-6.32, 6.32, 11.43], [-4.74, 9.48, 11.43], [-7.9, 5.11, 11.42], [-4.74, 7.53, 11.43], [-6.32, 9.48, 12.65], [-6.32, 6.32, 13.4], [-6.32, 9.49, 14.61], [-4.74, 6.32, 14.59], [-4.75, 8.27, 14.6], [-7.9, 4.37, 14.6], [-6.31, 6.29, 15.78], [-6.33, 9.52, 16.58], [-6.35, 6.36, 17.83], [-4.69, 9.54, 17.76], [-7.88, 5.14, 17.8], [-4.72, 7.56, 17.82], [-6.21, 9.57, 19.01], [-3.16, 6.34, 7.09], [-6.32, 3.18, 8.32], [-1.58, 6.34, 8.23], [-1.58, 8.3, 8.2], [-4.74, 4.38, 8.19], [-3.16, 6.33, 9.49], [-3.16, 9.46, 10.24], [-3.16, 6.32, 11.43], [-4.74, 3.16, 11.43], [-4.74, 5.11, 11.42], [-1.58, 7.53, 11.43], [-3.16, 9.48, 12.65], [-3.16, 6.32, 13.4], [-3.16, 9.49, 14.6], [-1.58, 6.32, 14.6], [-1.58, 8.27, 14.6], [-4.73, 4.37, 14.6], [-3.17, 6.34, 15.78], [-3.16, 9.51, 16.52], [-3.13, 6.29, 17.82], [-4.79, 3.11, 17.76], [-4.76, 5.09, 17.86], [-1.6, 7.5, 17.75], [-3.16, 9.48, 18.95], [-0.0, 0.02, 7.09], [-0.0, 3.18, 8.32], [-11.06, 6.34, 8.23], [-11.06, 8.3, 8.2], [1.58, 4.38, 8.19], [-0.0, 0.01, 9.49], [-0.0, 3.14, 10.24], [-9.48, 12.64, 11.43], [-11.06, 9.48, 11.43], [1.58, 5.11, 11.42], [-11.06, 7.53, 11.43], [0.0, 3.16, 12.65], [0.0, 0.0, 13.4], [-0.0, 3.16, 14.62], [-11.05, 6.32, 14.62], [-11.06, 8.27, 14.63], [1.58, 4.36, 14.62], [-9.48, 12.61, 15.84], [-0.02, 3.22, 16.58], [-12.63, 6.34, 17.77], [-11.05, 9.48, 17.8], [1.59, 5.14, 17.81], [-11.06, 7.51, 17.82], [0.07, 3.33, 19.09], [-0.0, 6.34, 7.09], [-3.16, 3.18, 8.32], [1.58, 6.34, 8.23], [-1.58, 1.98, 8.2], [-1.58, 4.38, 8.19], [-0.0, 6.33, 9.49], [-3.16, 3.14, 10.24], [0.0, 6.32, 11.43], [-1.58, 3.16, 11.43], [-1.58, 5.11, 11.42], [-1.58, 1.21, 11.43], [-3.16, 3.16, 12.65], [0.0, 6.32, 13.4], [-3.15, 3.16, 14.61], [1.57, 6.32, 14.62], [-1.58, 1.95, 14.62], [-1.58, 4.37, 14.61], [-0.0, 6.28, 15.82], [-3.15, 3.14, 16.58], [-0.0, 6.33, 17.78], [-1.6, 3.17, 17.81], [-1.59, 5.11, 17.9], [-1.57, 1.22, 17.79], [-3.28, 3.01, 19.02], [-6.41, 10.92, 31.07], [-7.24, 9.27, 31.31], [-8.73, 6.26, 31.3], [-7.99, 7.76, 29.96], [-6.22, 6.89, 29.95], [-9.75, 8.64, 29.94], [-6.41, 10.93, 28.64], [-7.3, 9.16, 28.66], [-8.68, 6.37, 28.66], [-7.99, 7.77, 27.44], [-6.19, 6.88, 27.27], [-9.78, 8.65, 27.27], [-6.41, 10.93, 25.88], [-7.31, 9.16, 25.88], [-8.66, 6.37, 25.88], [-7.99, 7.76, 24.53], [-6.23, 6.86, 24.56], [-9.76, 8.65, 24.57], [-6.43, 10.98, 23.27], [-7.28, 9.19, 23.28], [-8.74, 6.41, 23.19], [-7.9, 7.82, 22.08], [-6.36, 6.92, 21.97], [-10.02, 8.73, 21.77], [-6.58, 10.68, 20.65], [-7.71, 9.24, 20.79], [-9.42, 5.94, 19.79], [-0.09, 7.76, 31.07], [-0.92, 6.11, 31.31], [-2.42, 3.1, 31.3], [-1.67, 4.6, 29.96], [0.09, 3.73, 29.95], [-3.43, 5.48, 29.94], [-0.09, 7.76, 28.64], [-0.98, 6.0, 28.66], [-2.36, 3.21, 28.66], [-1.67, 4.61, 27.44], [0.13, 3.72, 27.27], [-3.46, 5.49, 27.27], [-0.09, 7.77, 25.88], [-0.99, 6.0, 25.88], [-2.34, 3.21, 25.88], [-1.67, 4.62, 24.57], [0.12, 3.74, 24.59], [-3.44, 5.48, 24.57], [-0.08, 7.72, 23.39], [-0.9, 5.99, 23.26], [-2.35, 3.2, 23.3], [-1.68, 4.56, 22.13], [0.34, 3.71, 21.86], [-3.2, 5.48, 22.01], [-3.06, 1.86, 20.64], [-0.12, 6.64, 19.72], [-1.81, 3.16, 20.79], [-4.83, 6.18, 31.07], [-5.66, 4.53, 31.31], [-4.0, 7.84, 31.3], [-3.25, 9.34, 29.96], [-1.49, 8.47, 29.95], [-5.01, 10.22, 29.94], [-4.83, 6.18, 28.64], [-5.72, 4.42, 28.66], [-3.94, 7.95, 28.66], [-3.25, 9.35, 27.44], [-1.45, 8.46, 27.27], [-5.04, 10.23, 27.27], [-4.83, 6.19, 25.88], [-5.73, 4.42, 25.88], [-3.92, 7.95, 25.88], [-3.27, 9.35, 24.46], [-1.5, 8.46, 24.56], [-5.01, 10.26, 24.54], [-4.85, 6.12, 23.33], [-5.71, 4.38, 23.14], [-3.98, 7.93, 23.22], [-3.34, 9.22, 21.94], [-1.44, 8.46, 21.71], [-5.02, 10.26, 21.75], [-4.73, 6.34, 19.76], [-5.19, 4.89, 20.57], [-4.16, 7.8, 20.71], [1.49, 3.02, 31.07], [0.66, 1.37, 31.31], [-10.31, 11.0, 31.3], [3.07, 6.18, 29.96], [-7.8, 11.63, 29.95], [1.31, 7.06, 29.94], [1.49, 3.02, 28.64], [0.6, 1.26, 28.66], [-10.26, 11.11, 28.66], [3.07, 6.19, 27.44], [-7.77, 11.62, 27.27], [1.28, 7.07, 27.27], [1.49, 3.03, 25.88], [0.59, 1.26, 25.88], [-10.24, 11.11, 25.88], [-9.56, 12.5, 24.45], [-7.79, 11.66, 24.57], [1.32, 7.05, 24.59], [1.47, 3.03, 23.36], [0.59, 1.31, 23.23], [-10.24, 11.12, 23.23], [3.06, 6.27, 21.86], [-7.81, 11.62, 21.94], [1.22, 7.14, 21.94], [-11.04, 9.55, 20.34], [-12.14, 7.4, 20.53], [2.27, 4.89, 20.57]], "largest_force_eV_per_A": 0.113}, "notes_on_the_results": {"warnings": ["The joined cell has rearranged, moving an atom of O in MoO₂ by 1.3 Å, and another search could end elsewhere.", "The crystals have begun to react or mix, and the values include that. These atoms have lost at least half of their shortest bonds to their own crystal, and are bonded to the other: 1 Mo of MoO₂ (from O to O).", "Alone, the slab of MoO₂ has rearranged, moving an atom of O by 1.5 Å. Its bare levels are that slab's, and the work is measured against it."]}, "run_times": ["structure search with the learned potential PET-MAD and D3 (228 atoms): 688 s on 16 vCPUs (AMD EPYC).", "r²SCAN+rVV10 relaxation of a slab in our DFT code, 3 runs (108 to 228 atoms): 88 to 1,405 s each on 16 vCPUs (AMD EPYC).", "r²SCAN+rVV10 single point of a slab in our DFT code (228 atoms): 241 s on 60 vCPUs (AMD EPYC).", "r²SCAN+rVV10 single point of a slab in our DFT code, 2 runs (108 to 120 atoms): 68 to 85 s each on 16 vCPUs (AMD EPYC)."]}